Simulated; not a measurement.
{"what": "The passage of one Mn atom through graphene with a Stone–Wales defect.", "series": ["Metals through graphene with a Stone–Wales defect (the metal changes)", "Mn through openings in graphene (the opening changes)", "Mn through sheets with a Stone–Wales defect (the sheet changes)"], "method": "Plane-wave PAW DFT in our DFT code, with a smooth cutoff about 480 eV, Gaussian smearing of 0.05 eV, a dipole correction and a search for lower electronic states at each minimum and top. Structures, and every value that names no other method, are from r²SCAN+rVV10 on a shifted 2×2 k-mesh, at its own lattice constant. The values of HSE06+rVV10, rev-vdW-DF2, RPBE are single points at those structures, and not their own minima or saddles. HSE06's rVV10 has our DFT code's own fitted damping. RPBE has no dispersion. Each value under energies includes the change that r²SCAN+rVV10 gave on a shifted 4×4 k-mesh. The periodic cell is neutral, with one guest, and the sheet free-standing, with no substrate, metal film or field. Energies are static, with no zero-point or thermal terms, and with collinear spin and no spin–orbit coupling.", "search": "The learned potential PET-MAD-S 1.6 proposed the structures: it dropped the atom on up to ten spots of each face (or of one, where they're alike) and put it at 16 random places in the sheet, all within 2.5 Å of the defect's middle, and relaxed 11 ways through, of which 2 had their minima relaxed in DFT. The minima and tops given here were then relaxed in r²SCAN+rVV10, with every atom free and the cell fixed, the tops by a climbing elastic band. The atom was also dropped into the widest channel in r²SCAN+rVV10 itself. The path is the lowest over all those hops, which may be joined through copies by symmetry. Hops that looked far lower than the highest weren't climbed. No path was tried on which the atom stays behind in place of one of the sheet's, so a lower route may exist.", "lab_check": "The barriers are unchecked, as we found no measured one for a metal's passage through a known opening. Against related measurements, mostly on supported sheets or bulk crystals, r²SCAN+rVV10 missed two of our marks. Taking a top under the free atom's energy plus 0.3 eV as passable, it gave 4 of 5 reported outcomes (3 of them inferred with DFT's help), but not the only one that was blocked, Au at bilayer silica. For K on graphene it gave a binding 46% (0.46 eV) stronger, and a height just over 7% lower, than those on graphite, against marks of 25% and 7%. It met our marks on 6 bond lengths in graphene's holes (1.2% off on average; 4 are EXAFS fits of N-doped carbon powders) and on adatoms' sites and magnetism (5 of 6 right, but not Co's site).", "known_errors": "The search can miss a lower path or minimum. A second one, with other random starts and twice the effort, moved 5 of 58 random cases' barriers by over 0.1 eV: one down by 0.4 eV (53%), and four up by 8 to 14%. Another learned potential led DFT to a barrier over 0.1 eV lower in 2 of 27 (by 4 to 5%), and to such a deeper minimum in 1 of 28 (by 7% of its binding). Cells about twice as large moved 10 barriers by 0.05 eV on average (1.5% of their mean, but 45% of the smallest), and their binding energies by up to 7%, though the cases that depend most on the k-mesh weren't among them. In 4 cases VASP, on the same structures, differed by up to 0.02 eV in the barrier (at most 8%) and up to 0.13 eV in the binding energy (29% of that one).", "definitions": "A minimum counts if the guest has pulled none of the sheet's atoms from its place and lies within 3.3 Å of the defect's axis, or else only where no other was found. A landing is the lowest such one that an atom dropped from that side relaxed into, which can lie within the sheet, or at which the proposed paths stopped at over 0.5 Å from the middle on that side, if the way from there has the same top. A barrier is the path's top over that landing, so it leaves out the energy to get away again afterwards. The binding energy is the free atom's and the empty sheet's, less that of the deepest minimum that counts, which needn't lie on the path. A height is over the sheet's middle plane, as that lies about the atom. The solid metal is Mn started in its antiferromagnetic γ form, which in r²SCAN+rVV10 slides to bcc.", "empty_sheet": {"cell": "C72", "unstrained_lattice_constant_A": 2.455, "faces_are_alike": true, "widest_straight_channel_radius_to_the_nuclei_A": 1.5, "buckling_A": 1.22, "cell_moment_muB": {"r²SCAN+rVV10": 0.0, "HSE06+rVV10": 0.0, "rev-vdW-DF2": 0.0, "RPBE": 0.0}, "work_function_of_the_upper_face_eV": 4.31, "about": "This is the lowest form that was found from starts near the plain cut. One whose atoms have hopped to other sites could be lower.", "largest_move_as_the_opening_relaxed_A": 0.65}, "free_atom_moment_muB": {"r²SCAN+rVV10": 5.0, "HSE06+rVV10": 5.0, "rev-vdW-DF2": 5.0, "RPBE": 5.0}, "outcome": "In r²SCAN+rVV10 the cell's moment is 5 μB at the upper landing and 3 at the top, so the barrier assumes that the spin changes freely on the way.", "energies": {"barrier_from_above_eV": {"r²SCAN+rVV10": 3.49, "HSE06+rVV10": 4.42, "rev-vdW-DF2": 2.87, "RPBE": 3.1}, "binding_energy_eV": {"r²SCAN+rVV10": 1.1, "HSE06+rVV10": 0.75, "rev-vdW-DF2": 0.89, "RPBE": 0.44}, "top_over_the_free_atom_eV": {"r²SCAN+rVV10": 2.39, "HSE06+rVV10": 3.67, "rev-vdW-DF2": 1.98, "RPBE": 2.66}, "deepest_minimum_over_the_solid_metal_eV": {"r²SCAN+rVV10": 2.36}, "top_over_the_solid_metal_eV": {"r²SCAN+rVV10": 5.85}, "deepest_minimum_over_an_adatom_on_the_perfect_sheet_eV": {"r²SCAN+rVV10": -0.69, "HSE06+rVV10": -0.72, "rev-vdW-DF2": -0.69, "RPBE": -0.68}, "top_over_an_adatom_on_the_perfect_sheet_eV": {"r²SCAN+rVV10": 2.8, "HSE06+rVV10": 3.71, "rev-vdW-DF2": 2.17, "RPBE": 2.43}}, "agreement": {"barrier_from_above": "The 4 functionals span 1.55 eV (44% of r²SCAN+rVV10's value), and agree on the sign.", "binding_energy": "The 4 functionals span 0.66 eV (60% of r²SCAN+rVV10's value), and agree on the sign.", "top_over_the_free_atom": "The 4 functionals span 1.69 eV (71% of r²SCAN+rVV10's value), and agree on the sign."}, "rates": {"about": "log₁₀ of the passages a second of an atom at the upper landing, by Arrhenius's law with an assumed, and not calculated, attempt frequency of 10¹³ per second. It leaves out getting away on the far side, and the atom's leaving by easier ways.", "at_100_C": {"r²SCAN+rVV10": -34.1, "HSE06+rVV10": -46.7, "rev-vdW-DF2": -25.8, "RPBE": -28.9, "spread_in_decades": 20.9}, "at_400_C": {"r²SCAN+rVV10": -13.1, "HSE06+rVV10": -20.1, "rev-vdW-DF2": -8.5, "RPBE": -10.2, "spread_in_decades": 11.6}}, "landing_from_above": {"height_A": 2.02, "nearest_neighbours_A": {"C": [2.17, 2.31]}, "guest_hirshfeld_moment_muB": 5.31, "guest_bader_charge_e": 0.64, "largest_move_of_a_sheet_atom_A": 0.22, "cell_moment_muB": {"r²SCAN+rVV10": 5.0, "HSE06+rVV10": 5.0, "rev-vdW-DF2": 5.0, "RPBE": 5.0}, "work_function_of_the_upper_face_eV": 4.35}, "top_of_the_path": {"height_A": -1.0, "nearest_neighbours_A": {"C": [1.89, 1.94, 1.96, 1.98, 2.22, 2.28]}, "guest_hirshfeld_moment_muB": 2.67, "guest_bader_charge_e": 1.14, "sheet_bonds_opened": ["C–C from 1.47 to 2.43 Å", "C–C from 1.47 to 2.05 Å"], "largest_move_of_a_sheet_atom_A": 1.6, "cell_moment_muB": {"r²SCAN+rVV10": 3.0, "HSE06+rVV10": 3.0, "rev-vdW-DF2": 3.0, "RPBE": 3.0}, "work_function_of_the_upper_face_eV": 4.45, "energy_of_bending_the_sheet_alone_eV": 7.19}, "path": {"about": "From above to below, in r²SCAN+rVV10, without the finer mesh. Energies count from the landing from above, and the images' include the smearing's entropy.", "steps": [{"minimum_eV": 0.0, "height_A": 2.02, "nearest_neighbours_A": {"C": [2.17, 2.31]}}, {"hop": "climbed", "top_eV": 2.62, "images_height_A": [2.02, 1.97, 1.94, 1.96, 2.0, 2.11, 2.08, 1.36, 1.13], "images_eV": [0.0, 0.11, 0.19, 0.09, 0.01, 0.09, 0.31, 2.62, 1.46], "images_cell_moment_muB": [5.0, 5.0, 5.0, 5.0, 5.0, 5.0, 5.0, 3.0, 3.0], "its_dips_relaxed": [{"minimum_eV": 0.0, "height_A": 2.01, "nearest_neighbours_A": {"C": [2.17, 2.31]}}]}, {"minimum_eV": 1.46, "height_A": 1.13, "nearest_neighbours_A": {"C": [1.87, 1.87, 1.87, 1.87]}}, {"hop": "climbed", "top_eV": 2.95, "images_height_A": [1.13, 0.53, -0.32, -0.32, -0.86], "images_eV": [1.46, 2.95, 2.75, 2.75, 2.59], "images_cell_moment_muB": [3.0, 3.0, 3.0, 3.0, 3.0]}, {"minimum_eV": 2.59, "height_A": -0.86, "nearest_neighbours_A": {"C": [1.88, 1.89, 2.06, 2.26]}}, {"hop": "climbed", "top_eV": 3.5, "images_height_A": [-0.86, -0.51, -1.0, -1.65, -1.96, -1.96, -2.02], "images_eV": [2.59, 2.79, 3.5, 0.63, 0.13, 0.04, 0.0], "images_cell_moment_muB": [3.0, 3.0, 3.0, 5.0, 5.0, 5.0, 5.0]}, {"minimum_eV": 0.0, "height_A": -2.02, "nearest_neighbours_A": {"C": [2.17, 2.31]}}], "crosses_this_far_from_the_axis_A": 0.1, "higher_paths_tops_eV": [4.0]}, "structures": {"about": "Cartesian positions in Å, from r²SCAN+rVV10, of the guest and of 24 of the sheet's atoms about its way.", "cell": [[14.728, 0.0, 0.0], [-7.364, 12.755, 0.0], [0.0, 0.0, 14.0]], "empty": ["C -0.31 -0.54 -0.22", "C 0.31 0.54 0.22", "C -1.68 2.41 0.21", "C -0.36 1.84 0.38", "C -1.77 3.87 0.25", "C 1.77 -3.87 -0.25", "C 0.36 -1.84 -0.38", "C 1.68 -2.41 -0.21", "C 1.77 0.61 0.38", "C 2.93 -0.25 0.21", "C 0.72 2.67 0.61", "C 1.95 1.96 0.61", "C 0.66 4.04 0.56", "C 2.92 -1.69 0.00", "C 4.24 0.40 0.25", "C 3.17 2.60 0.56", "C -4.24 -0.40 -0.25", "C -3.17 -2.60 -0.55", "C -2.93 0.25 -0.21", "C -1.77 -0.61 -0.38", "C -2.92 1.69 0.00", "C -0.66 -4.04 -0.55", "C -1.95 -1.96 -0.61", "C -0.72 -2.67 -0.61"], "landing_from_above": ["Mn -0.60 -1.04 1.64", "C -0.29 -0.51 -0.44", "C 0.31 0.53 0.22", "C -1.68 2.42 0.18", "C -0.36 1.83 0.38", "C -1.77 3.87 0.25", "C 1.77 -3.87 -0.28", "C 0.36 -1.82 -0.50", "C 1.70 -2.41 -0.28", "C 1.77 0.60 0.38", "C 2.93 -0.25 0.18", "C 0.72 2.66 0.65", "C 1.95 1.95 0.65", "C 0.66 4.04 0.60", "C 2.92 -1.68 -0.05", "C 4.23 0.40 0.25", "C 3.17 2.59 0.60", "C -4.23 -0.40 -0.28", "C -3.17 -2.60 -0.54", "C -2.94 0.26 -0.28", "C -1.76 -0.59 -0.50", "C -2.92 1.69 -0.05", "C -0.67 -4.05 -0.54", "C -1.96 -1.97 -0.64", "C -0.73 -2.68 -0.64"], "top_of_the_path": ["Mn 0.08 -0.08 -0.46", "C -0.72 -0.33 1.31", "C 0.07 0.79 1.32", "C -1.75 2.48 0.42", "C -0.41 1.91 0.54", "C -1.80 3.88 0.15", "C 1.83 -3.92 0.01", "C 0.56 -1.86 -0.06", "C 1.81 -2.49 0.08", "C 1.79 0.48 0.26", "C 3.01 -0.32 0.27", "C 0.69 2.60 -0.02", "C 1.89 1.86 -0.04", "C 0.64 3.97 -0.24", "C 3.03 -1.75 0.20", "C 4.27 0.37 0.14", "C 3.11 2.52 -0.19", "C -4.27 -0.38 0.15", "C -3.10 -2.52 -0.24", "C -3.04 0.29 0.39", "C -1.87 -0.56 0.51", "C -2.99 1.73 0.43", "C -0.62 -3.96 -0.26", "C -1.88 -1.87 -0.05", "C -0.64 -2.57 -0.15"]}, "run_times": ["relaxation with r²SCAN+rVV10 in our DFT code (2 atoms): 4 s on 8 vCPUs (AMD EPYC).", "starting structures, relaxed by the learned potential PET-MAD-S 1.6 (72 atoms): 119 s on 4 vCPUs (AMD EPYC).", "r²SCAN+rVV10 relaxations in our DFT code, with searches for lower electronic states, 16 runs (72 to 73 atoms): 77 to 998 s each on 16 vCPUs (AMD EPYC, Intel Xeon).", "a search for resting places and paths, by the learned potential PET-MAD-S 1.6 (73 atoms): 2,421 s on 8 vCPUs (AMD EPYC).", "r²SCAN+rVV10 climbing elastic band in our DFT code, with a search for lower electronic states at its top, 5 runs (73 atoms): 906 to 1,336 s each on 16 vCPUs (AMD EPYC, Intel Xeon).", "single points in our DFT code, with searches for lower electronic states, by r²SCAN+rVV10, rev-vdW-DF2, RPBE, 4 runs (1 to 73 atoms): 38 to 515 s each on 16 vCPUs (AMD EPYC).", "HSE06+rVV10 single point in our DFT code, started from r²SCAN+rVV10's, with searches for lower electronic states, 4 runs (1 to 73 atoms): 14 to 55 s each on one H200.", "single points in our DFT code, with searches for lower electronic states, by r²SCAN+rVV10 (72 atoms): 299 s on 16 vCPUs (AMD EPYC).", "r²SCAN+rVV10 relaxation of the solid metal in our DFT code (2 atoms): 13 s on 8 vCPUs (AMD EPYC)."]}